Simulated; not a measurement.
{"formula": "Ca2GeO4", "space_group": "I4/mmm", "property": "point defect", "of": {"defect": "interstitial O"}, "method": {"name": "HSE06 supercell at one k-point, with the atoms held where r²SCAN left them after a search in PBEsol, and corrected for its size", "program": "VASP 6.6.1, with our DFT code for the band gap and the permittivities, and pydefect 0.10.1 for the correction"}, "notes": ["Charges from +2 to −2 were calculated, in a supercell of 63 atoms whose images lie 9.8 Å apart. There, at one mean-value k-point, away from Γ, VASP relaxed 16 defect structures with PBEsol, and then, with r²SCAN, the best at each charge that the defect held. A relaxation stops, often at its first step in the second functional, once it is predicted to gain under 4 meV more in the first or 8 meV in the second, and that gain is counted. One that runs out of steps may have up to 50 meV left. The size correction (after Kumagai and Oba) uses a static permittivity of 12 to 25 by axis.", "Each charge's spin was chosen at a k-point that splits degenerate levels, and in PBEsol unless another came close there, so a higher one may be the true one. Only its likeliest places were calculated, so a lower one may have been missed. Only the nearest neighbours are listed, so longer bonds may be left out.", "The remaining notes are on the crystal's structure and ground state.", "A real form can lie above another if it is made at high pressure or temperature. DFT can also misrank two forms, as r²SCAN puts rutile above anatase, and hcp Co above bcc.", "The gap in r²SCAN is typically 20 to 30% too narrow, by our tests."], "caution": "Some of these results are doubtful; see the notes after them.", "structure": {"cell": {"a": 3.73, "c": 11.706}, "sites": [["Ca", "4e", 0, 0, 0.3543], ["Ge", "2a", 0, 0, 0], ["O", "4c", 0, 0.5, 0], ["O", "4e", 0, 0, 0.1614]], "relaxed_in": "r²SCAN", "starting_structure": "a calculated one from the Materials Project"}, "values": {"host_band_gap_eV": 5.08, "stable_charges": [2, 1, 0, -2], "transition_levels": [{"charges": "+2/+1", "above_valence_band_eV": 0.12, "below_conduction_band_eV": 4.97}, {"charges": "+1/0", "above_valence_band_eV": 0.51, "below_conduction_band_eV": 4.57}, {"charges": "0/-2", "above_valence_band_eV": 2.83, "below_conduction_band_eV": 2.25}]}, "ground_state": {"method": "r²SCAN", "program": "our DFT code", "energy_above_hull_meV_per_atom": 99, "magnetic_order": "none"}, "notes_on_the_results": {"notes": ["VASP then ran HSE06 on five of the defect's structures and on the perfect cell, with the atoms held. Those are the states that were stable in r²SCAN or might become so, and the hybrid hasn't tested any other charge. The valence-band top is the perfect cell's highest level, moved by r²SCAN's step from its k-point to the true top, and the gap of 5.1 eV is HSE06's by our DFT code.", "As the Fermi level rises through the gap, the defect's charge goes from +2 to +1, then 0, then −2. (+2/+1) lies 0.12 eV above the valence-band top and 4.97 eV below the conduction-band bottom. (+1/0) lies 0.51 eV above the valence-band top and 4.57 eV below the conduction-band bottom. (0/−2) lies 2.83 eV above the valence-band top and 2.25 eV below the conduction-band bottom. It takes more than one electron at once (negative U), and there the charge −1 lies 0.23 eV higher.", "Counting from the valence-band top, the study from r²SCAN's energies, in the same gap, has (+1/0) at 0.82 eV; (0/−2) at 2.74 eV.", "At a charge of −2, it has 4 Ca at 2.14 Å and 4 O at 2.61 Å. At a charge of 0, it has 1 O at 1.48 Å. At a charge of +1, with one unpaired electron and 66% of the atoms' spin on two O, it has 1 O at 1.40 Å. At a charge of +2, it has 2 O at 1.46 to 1.52 Å.", "At a charge of +1, HSE06 leaves a force of 1.6 eV/Å, net of any in the perfect cell, on an atom, so that state might gain up to some tenths of an eV by relaxing.", "That near the valence-band top, and at so high a charge, (+2/+1) may not lie in the gap at all, given the error of the correction for the cell's size.", "In the study in r²SCAN, the last hole at a charge of +2 is bound hardly more deeply, if at all, than one that traps itself in the perfect crystal, which gains 0.52 eV with its self-interaction avoided. So it may belong or pass to the host, and that charge may not be stable. HSE06 often makes so wide a gap too narrow, by a few tenths of an eV or, in the widest, by over 2 eV, so levels may lie further from one edge or both than is given, and one just inside the true gap may be missed.", "The remaining notes are on the crystal's structure and ground state.", "The crystal lies 99 meV per atom above another structure of this formula, a measured one (COD 2104154) in space group Pnma."], "on_the_method": {"known_error": "This sort of defect wasn't checked systematically, but donors' levels deeper than 0.1 eV were 0.3 eV from measured ones on average, and anion vacancies' 0.5 eV."}}, "run_times": {"this_property": ["Our DFT code, r²SCAN single point (7 atoms, 100 k-points): 5 s on 4 vCPUs (AMD EPYC).", "Our DFT code, HSE06 single point with band energies (7 atoms, 75 k-points, bands at 3 k-points): 16 s on 16 vCPUs (AMD EPYC).", "Our DFT code, r²SCAN single point with band energies (7 atoms, 243 k-points, bands at 4 k-points): 4 s on 4 vCPUs (AMD EPYC).", "Our DFT code, r²SCAN DFPT Γ-point phonons, permittivity and Born charges with their ground state (7 atoms, 100 k-points, further k-points of its own for the field's response): 20 s on 4 vCPUs (AMD EPYC).", "pydefect, finite-size charge corrections, 19 runs: 2 to 3 s each on 4 vCPUs (AMD EPYC), summing to 49 s.", "Its runs, timed or not, include those on the perfect crystal, and the semilocal search for the defect's structures."]}}